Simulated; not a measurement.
{"formula": "Li2MnSiO4", "space_group": "Pmn2_1", "property": "surface energy and band edges", "of": {"face": "(1 1 0)", "termination": "Mn, with O at 0.22 Å beneath it as cut"}, "method": {"name": "r²SCAN+U (U = 1.7 eV on Mn) on a slab, with HSE06 for the band edges that are marked so", "program": "dft", "known_error": "Magnets with a gap are untested, and on ten faces of other crystals ionisation energies were on average 0.8 eV too low in r²SCAN and 0.4 eV off in HSE06, and up to 1.7 and 1.1 too low. No slab in those tests had a U."}, "notes": ["The slab was started in the crystal's magnetic order, and no other was tried at the face.", "The band edges are the crystal's own, and leave out the face's states in the gap.", "The moments are sizes, for each element's outermost atoms, however deep those lie. Each is within a sphere whose radius is about 0.4 of its atom's shortest bond, so a change in that bond at the face changes the value by that alone.", "The cut breaks 9.7 Li–O (1.95 to 1.99 Å) and 4.9 Mn–O (2.06 Å) bonds per nm², for the two new faces together.", "With a U, the d or f electrons at a face may have several states, and no other was sought.", "The slab is bare and stoichiometric. A learned potential (PET-OMat) chose its cut and starting positions, from which r²SCAN+U relaxed it, with its middle held. A reconstruction may have been missed.", "The remaining notes are on the crystal's structure and ground state.", "In our tests on oxides of divalent Mn or Ni, the gap in r²SCAN with a U was mostly too narrow, by up to 1.8 eV.", "r²SCAN+U can choose the wrong magnetic order, or give one to a crystal that really has none."], "values": {"surface_energy_J_per_m2": 0.87, "ionisation_energy_eV": 4.81, "electron_affinity_eV": 0.88, "ionisation_energy_hse06_eV": 5.42, "electron_affinity_hse06_eV": 0.5, "gap_at_face_eV": 3.29, "empty_surface_states_below_conduction_bottom_eV": 0.65, "tensile_surface_stress_averaged_over_directions_N_per_m": -0.2, "outer_atoms_move_out_from_slab_middle_A": {"Mn": -0.21}, "moment_within_spheres_of_topmost_atoms_μB": {"Mn": 3.96}, "their_moment_within_spheres_in_the_crystal_μB": {"Mn": 4.08}}, "structure": {"cell": {"a": 6.312, "b": 5.343, "c": 4.968}, "sites": [["Li", "4b", 0.2492, 0.1691, 0], ["Mn", "2a", 0, 0.3297, 0.4971], ["Si", "2a", 0, 0.6793, 0.0071], ["O", "2a", 0, 0.3839, 0.913], ["O", "2a", 0, 0.6875, 0.3365], ["O", "4b", 0.2118, 0.8212, 0.8932]], "relaxed_in": "r²SCAN+U (U = 1.7 eV on Mn)", "starting_structure": "a measured one from the Crystallography Open Database", "slab": {"atoms": 160, "thickness_A": 20.4, "surface_cell": {"a": 8.27, "b": 9.94, "gamma": 90.0}}}, "ground_state": {"method": "r²SCAN+U", "program": "dft", "energy_above_hull_meV_per_atom": 0, "magnetic_order": "antiferromagnetic"}, "run_times": {"this_property": ["The learned potential PET-OMat, first guess at the structure, which DFT may not use (32 atoms): 14 s on 4 vCPUs (AMD EPYC).", "The learned potential PET-OMat, screening and relaxations of candidate slabs, 5 runs: from 8 s (at most 96 atoms) to 6.5 min (at most 200 atoms, 5 faces) on 16 vCPUs, summing to 17 min.", "r²SCAN+U relaxation in a fixed cell (64 atoms, 4 k-points, spin-polarised, cell with vacuum, 5 steps): 4 s on one H100 GPU.", "r²SCAN+U single point (64 atoms, 9 k-points, spin-polarised, cell with vacuum): 46 s on 16 vCPUs (Intel Xeon).", "r²SCAN+U single point, 2 runs (32 atoms, spin-polarised): 73 s (60 k-points) and 91 s (45 k-points) on 4 vCPUs (Intel Xeon).", "r²SCAN+U relaxation in a fixed cell, 5 runs (4 k-points, spin-polarised, cell with vacuum): from 42 s (96 atoms, 3 steps) to 7.8 min (256 atoms, 5 steps) on 16 vCPUs (Intel Xeon), summing to 20 min.", "r²SCAN+U single point, 9 runs (spin-polarised): from 19 s (32 atoms, 54 k-points) to 10 min (160 atoms, 6 k-points, cell with vacuum) on 16 vCPUs, summing to 29 min.", "r²SCAN+U single point with band energies, 4 runs (spin-polarised): from 14 s (32 atoms, 3×3×3 k-mesh, bands at 1 k-point) to 26 min (256 atoms, 6 k-points, bands at 14 k-points, cell with vacuum) on 16 vCPUs, summing to 35 min.", "r²SCAN+U single point with band energies (32 atoms, 16 k-points, bands at 1 k-point, spin-polarised): 37 s on 4 vCPUs (Intel Xeon).", "HSE06 single point with band energies (32 atoms, 16 k-points, bands at 1 k-point, spin-polarised): 41 s on 16 vCPUs (Intel Xeon).", "HSE06 single point, 3 runs (spin-polarised, cell with vacuum): from 2.6 min (64 atoms, 4 k-points) to 9.1 min (160 atoms, 2 k-points) on 16 vCPUs (Intel Xeon), summing to 18 min.", "Together these used 32 vCPU-hours and 4 s of an H100.", "These runs were for 3 cuts of its faces together."]}}